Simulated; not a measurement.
{"formula": "Ni5Cu2Zn5", "space_group": "C2/m", "property": "optical response and colour of a metal", "method": {"name": "r²SCAN", "program": "dft", "known_error": "In our tests on 21 metals, its reflectance near 633 nm missed the measured one by 4 percentage points in the median, but by 19 to 28 in copper, TiN and AuAl₂, and in an earlier test by 38 in VN."}, "notes": ["The spectrum is that of independent particles, without local fields or spin–orbit coupling. The free electrons' damping isn't calculated, but taken as 0.1 eV. The transitions between bands are smeared by 0.1 eV, and their lifetimes, which would smooth peaks and dips, are left out.", "A reflectance is a flat surface's at normal incidence, and the colour is that of its mirror reflection in daylight. They and ε are means over polarisations. The film is free-standing and has that mean ε, and the sunlight is AM1.5G. The sphere is far smaller than the wavelength, and a value for a range is a mean over photon energy.", "The lowest plasmon is taken as the first energy at which ε₁ rises through zero with an ε₂ under 2, or under 5 if that zero is sharp. The strongest peak of energy loss can lie far higher. Over 8 eV ε₁ often grazes zero, so the plasmon can be many eV wide, and another zero could have counted. Its energy hasn't been tested against measurement."], "structure": {"cell": {"a": 11.038, "b": 3.505, "c": 8.102, "beta": 117.34}, "sites": [["Ni", "2a", 0, 0, 0], ["Ni", "4i", 0.0827, 0, 0.7499], ["Ni", "4i", 0.166, 0, 0.5005], ["Cu", "4i", 0.3326, 0, 0.0011], ["Zn", "2d", 0, 0.5, 0.5], ["Zn", "4i", 0.2515, 0, 0.2509], ["Zn", "4i", 0.4202, 0, 0.752]], "relaxed_in": "r²SCAN", "starting_structure": "a calculated one from the Alexandria database"}, "values": {"unscreened_plasma_energy_of_free_electrons_eV": 5.04, "least_unscreened_plasma_energy_over_polarisations_eV": 4.02, "polarisation_of_plasmon_and_onset": "in the direction in which the crystal conducts best", "lowest_plasmon_eV": 12.61, "interband_onset_eV": null, "reflectance_percent": {"450 nm": 50, "550 nm": 54, "633 nm": 60, "650 nm": 61}, "permittivity_at_633_nm": {"ε1": -6.8, "ε2": 14}, "interband_ε2": {"0.5 eV": 93, "0.75 eV": 50, "1 eV": 33, "1.25 eV": 27, "1.5 eV": 20, "2 eV": 14, "3 eV": 11, "5 eV": 6.8}, "plasmonic_quality_−ε1/ε2_at_633_nm": 0.47, "colour_CIELAB": {"L*": 79, "a*": 2, "b*": 5, "C*": 5}, "sunlight_absorbed_by_an_opaque_piece_percent": 35, "daylight_through_a_10_nm_film_percent": 31, "width_of_hyperbolic_range_eV": 0.0, "absorption_of_a_small_sphere_in_water_um2_per_um3": {"400 to 700 nm": 20, "700 to 1350 nm": 4.7}, "mean_interband_ε2_from_800_to_2500_nm": 40}, "ground_state": {"method": "r²SCAN", "program": "dft", "energy_above_hull_meV_per_atom": 61, "magnetic_order": "none"}, "notes_on_the_results": {"notes": ["The free electrons' plasma energy is 5.04 eV (5.7 along b, 5.3 nearly perpendicular to the ab plane and 4.0 at 6° from a). The plasmon is given for light polarised in the direction in which the crystal conducts best. With the transitions between bands, the lowest plasmon lies at 12.61 eV, where that polarisation's ε₁ rises through zero and ε₂, with the free electrons' part, is 1.7.", "For light polarised in the direction in which the crystal conducts best, the ε₂ of the transitions between bands is already over 1 at 0.3 eV, the lowest energy that is looked at, so no onset is given. A clear window, in which it stays under 1 just above the plasmon, is looked for only where the plasmon lies under 5 eV.", "At 633 nm, depending on the polarisation, the reflectance runs from 56 to 65%, a contrast of 9 points.", "The absorption of a small sphere of it in water has no strong, clear peak between 0.5 and 5 eV, but rises to 78 μm² per μm³ by 5 eV. The sphere's plasmon needs ε₁ near −3.5 and a small ε₂."]}, "run_times": {"this_property": ["r²SCAN single point with independent-particle optics (12 atoms, 432 k-points, 216-point k-mesh for the optics, 167 bands, k·p interpolation between the k-points): 37 s on 16 vCPUs (AMD EPYC)."]}}